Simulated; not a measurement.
{"material": "Fm-3m LaSb(100) on Pm-3m ZrIr₃(100)", "family": "joints between two conductors", "design": {"substrate": "ZrIr3", "film": "LaSb", "fit": 1}, "method": "One abrupt interface between two stoichiometric slabs in vacuum, at 0 K, with the film strained to the substrate. Indices are on the axes of each space group's standard setting. Each crystal was relaxed beforehand in r²SCAN+rVV10 in VASP. The learned potential PET-MAD ranked its faces and endings, and with D3 chose the arrangement, and but for magnetic metals and some other magnets set the film's thinning and inner displacements and each slab's far face, which DFT holds as they are. r²SCAN+rVV10 in our DFT code (PAW, 480 eV, dipole correction) relaxed up to 6 Å on each side of the interface, and the same atoms of each slab alone, for up to three pairs of endings. The values are those of the pair with the highest work of separation less the cost of its two cuts, which is the potential's less what the bare slabs gain in DFT.", "check_against_measurements": {"summary": "The works were compared with published values for 30 pairs. The 6 pairs of solid elements, whose values rest on estimated surface energies, were 0.27 J/m² off (root mean square), but the 24 of a metal on a carbide, nitride or boride, mostly measured as liquid drops and then raised by 28% (the median by which the solid metals' calculated surface energies exceed their liquids' measured surface tensions), were 1.3 J/m² too high on average, and their differences hardly beat predicting none (1.15 against 1.26 J/m²). The work functions of 41 faces, nearly all of elements, were 0.31 eV off, and 0.11 eV too low on average. Works between other compounds, and the distance, are unchecked. About a fifth of the library was added after this comparison: most of its magnets, ordered alloys and semimetals, every crystal of over 24 atoms, and those with Pr, Nd or a noble gas.", "properties": {"work of separation": {"bar": "missed, with an error in a change of 1.18 J/m², against a bar of 0.45 and 1.44 for predicting no change", "least_change_taken_as_resolved": "1.45 J/m²"}, "contact potential": {"bar": "missed, with an error in a change of 0.41 eV, against a bar of 0.30 and 0.82 for predicting no change", "least_change_taken_as_resolved": "0.45 eV"}}}, "warnings": ["Nothing tests how far the two crystals would react in time, or whether this interface could be grown. Other faces, endings or oxygen contents can give very different values."], "caution": "Some of these results are doubtful; see the notes after them.", "substrate": {"formula": "ZrIr3", "space_group": "Pm-3m", "lattice_lengths_A": [3.943, 3.943, 3.943], "face": "(100)", "cells_in_the_ending": 1, "outer_planes_before_relaxing": "Ir₂, ZrIr at 2.0 Å", "on_the_relaxed_bare_face": "each element's outermost atom lies at a depth of 0.0 Å for Ir and 1.9 Å for Zr", "bare_work_function_eV": 5.15}, "film": {"formula": "LaSb", "space_group": "Fm-3m", "lattice_lengths_A": [6.539, 6.539, 6.539], "face": "(100)", "cells_in_the_ending": 1, "outer_planes_before_relaxing": "LaSb, LaSb at 3.3 Å", "on_the_relaxed_bare_face": "each element's outermost atom lies at a depth of 0.0 Å for Sb and 0.1 Å for La", "note": "The lattice lengths are the unstrained crystal's, and the bare levels the strained film's.", "bare_work_function_eV": 3.74}, "fit": "4 cells of LaSb(100) on 5 of ZrIr₃(100), with [01-1] along [012], in 77.7 Å² and 92 atoms; the film is strained by −4.7% and −4.7% in the plane and +0.5% along its normal", "values": {"work_of_separation_J_per_m2": 2.87, "shortest_distance_across_A": 2.64, "contact_potential_eV": -1.41}, "standard_errors": {}, "definitions": {"work_of_separation_J_per_m2": "The energy to part the interface into two relaxed slabs, with the film still strained.", "shortest_distance_across_A": "The shortest distance between an atom of the substrate and one of the film.", "contact_potential_eV": "The film's work function less the substrate's, on the bare faces that join."}, "search": ["the learned potential PET-MAD, with D3's dispersion, relaxed 32 placings of 2 pairs of endings, and has a work of separation of 3.10 J/m² for this one", "ZrIr₃ ends, before relaxing and in one cell of its face, in Ir₂, ZrIr at 2.0 Å", "LaSb ends, before relaxing and in one cell of its face, in LaSb, LaSb at 3.3 Å"], "other_endings": ["in the same DFT with ZrIr₃ ending in ZrIr, Ir₂ at 2.0 Å, which ranks 0.48 J/m² behind: contact potential −1.00 eV and work of separation 2.40 J/m², with a bare work function of 4.74 eV for ZrIr₃ and Sb–Ir nearest across (its joined cell's furthest atom, of Sb, moved 0.84 Å)"], "bonding": "shortest distance across 2.64 Å (La–Ir, the film's atom first); contacts within 1.17 times their covalent radii and 0.7 Å of both atoms' shortest: La–Ir 12.9 per nm² at 2.64–3.20 Å, Sb–Ir 10.3 per nm² at 2.71–2.72 Å", "structure": {"cell_A": [[3.943, 7.885, 0.0], [-7.885, 3.943, 0.0], [0.0, 0.0, 35.84]], "symbols": "Zr Ir Ir Ir Zr Ir Ir Ir Zr Ir Ir Ir Zr Ir Ir Ir Zr Ir Ir Ir Zr Ir Ir Ir Zr Ir Ir Ir Zr Ir Ir Ir Zr Ir Ir Ir Zr Ir Ir Ir Zr Ir Ir Ir Zr Ir Ir Ir Zr Ir Ir Ir Zr Ir Ir Ir Zr Ir Ir Ir La Sb La Sb La Sb La Sb La Sb La Sb La Sb La Sb La Sb La Sb La Sb La Sb La Sb La Sb La Sb La Sb", "substrate_atoms": 60, "positions_from_the_learned_potential_A": [[-3.94, 3.94, 6.88], [-1.97, 5.91, 6.93], [-3.94, 5.91, 8.83], [-1.97, 3.94, 8.83], [-3.94, 3.94, 10.84], [-1.97, 5.91, 10.8], [-3.94, 5.91, 12.78], [-1.98, 3.94, 12.78], [-3.94, 3.94, 14.81], [-1.99, 5.88, 14.78], [-3.91, 5.97, 16.7], [-1.92, 3.91, 16.7], [-3.94, 7.88, 6.88], [-1.97, 9.85, 6.93], [-3.94, 9.85, 8.83], [-1.97, 7.89, 8.83], [-3.94, 7.89, 10.84], [-1.97, 9.86, 10.8], [-3.94, 9.86, 12.77], [-1.97, 7.88, 12.79], [-3.97, 7.9, 14.73], [-1.95, 9.89, 14.78], [-3.95, 9.88, 16.7], [-1.98, 7.89, 16.54], [-7.88, 3.94, 6.88], [-5.91, 5.91, 6.93], [0.0, 1.97, 8.83], [-5.91, 3.94, 8.83], [3.94, 7.89, 10.84], [-5.91, 5.91, 10.8], [-0.0, 1.97, 12.79], [-5.91, 3.95, 12.78], [3.93, 7.86, 14.73], [-5.89, 5.89, 14.78], [-0.0, 1.98, 16.54], [-5.97, 3.97, 16.7], [0.0, 3.94, 6.88], [1.97, 5.91, 6.93], [0.0, 5.91, 8.83], [-5.91, 7.89, 8.83], [-0.0, 3.94, 10.84], [1.97, 5.91, 10.8], [0.0, 5.91, 12.77], [-5.91, 7.89, 12.77], [0.01, 3.98, 14.73], [1.97, 5.92, 14.81], [0.01, 5.89, 16.7], [-5.89, 7.89, 16.7], [0.0, 7.88, 6.88], [-1.97, 1.97, 6.93], [0.0, 9.85, 8.83], [1.97, 7.89, 8.83], [-0.0, 7.89, 10.84], [-1.97, 1.97, 10.8], [-3.95, 1.98, 12.78], [1.97, 7.88, 12.77], [0.03, 7.87, 14.73], [-2.0, 1.99, 14.78], [-0.03, 9.81, 16.7], [1.95, 7.88, 16.7], [-2.95, 10.82, 28.81], [1.98, 5.9, 28.96], [1.98, 5.89, 25.62], [-2.95, 10.82, 25.61], [-2.95, 10.83, 22.33], [1.97, 5.91, 22.39], [1.97, 5.91, 19.11], [-2.95, 10.82, 19.01], [-4.92, 6.88, 28.81], [0.01, 1.95, 28.96], [0.01, 1.95, 25.62], [-4.93, 6.88, 25.61], [-4.92, 6.89, 22.33], [0.0, 1.96, 22.4], [0.0, 1.96, 19.16], [-4.94, 6.89, 19.01], [0.99, 8.85, 28.81], [-1.96, 7.87, 28.96], [-1.97, 7.86, 25.62], [0.99, 8.85, 25.61], [0.99, 8.86, 22.34], [-1.97, 7.88, 22.4], [-1.97, 7.87, 19.16], [1.0, 8.88, 19.01], [-0.98, 4.91, 28.81], [-3.94, 3.93, 28.96], [-3.94, 3.92, 25.62], [-0.98, 4.91, 25.61], [-0.99, 4.92, 22.33], [-3.94, 3.93, 22.34], [-3.95, 3.94, 18.97], [-0.99, 4.93, 19.02]], "relaxed_positions_A": [[-3.94, 3.94, 6.88], [-1.97, 5.91, 6.93], [-3.94, 5.91, 8.83], [-1.97, 3.94, 8.83], [-3.94, 3.94, 10.84], [-1.97, 5.91, 10.8], [-3.94, 5.91, 12.78], [-1.98, 3.94, 12.78], [-3.94, 3.94, 14.79], [-1.99, 5.88, 14.78], [-3.9, 5.97, 16.7], [-1.91, 3.9, 16.7], [-3.94, 7.88, 6.88], [-1.97, 9.85, 6.93], [-3.94, 9.85, 8.83], [-1.97, 7.89, 8.83], [-3.94, 7.89, 10.84], [-1.97, 9.86, 10.8], [-3.94, 9.86, 12.77], [-1.97, 7.89, 12.78], [-3.97, 7.9, 14.72], [-1.96, 9.89, 14.78], [-3.95, 9.87, 16.7], [-1.97, 7.89, 16.57], [-7.88, 3.94, 6.88], [-5.91, 5.91, 6.93], [0.0, 1.97, 8.83], [-5.91, 3.94, 8.83], [3.94, 7.89, 10.84], [-5.91, 5.91, 10.8], [-0.0, 1.97, 12.78], [-5.91, 3.94, 12.78], [3.93, 7.86, 14.72], [-5.88, 5.9, 14.78], [-0.0, 1.97, 16.57], [-5.98, 3.99, 16.7], [0.0, 3.94, 6.88], [1.97, 5.91, 6.93], [0.0, 5.91, 8.83], [-5.91, 7.89, 8.83], [-0.0, 3.94, 10.84], [1.97, 5.91, 10.8], [-0.0, 5.91, 12.77], [-5.91, 7.88, 12.77], [0.01, 3.97, 14.72], [1.97, 5.91, 14.81], [0.01, 5.9, 16.7], [-5.9, 7.89, 16.7], [0.0, 7.88, 6.88], [-1.97, 1.97, 6.93], [0.0, 9.85, 8.83], [1.97, 7.89, 8.83], [-0.0, 7.89, 10.84], [-1.97, 1.97, 10.8], [-3.94, 1.98, 12.78], [1.97, 7.89, 12.77], [0.02, 7.87, 14.72], [-2.0, 1.99, 14.78], [-0.05, 9.8, 16.7], [1.95, 7.88, 16.7], [-2.95, 10.84, 28.91], [1.97, 5.91, 29.06], [1.97, 5.91, 25.73], [-2.96, 10.84, 25.72], [-2.95, 10.84, 22.42], [1.97, 5.91, 22.47], [1.97, 5.91, 19.23], [-2.96, 10.82, 19.03], [-4.92, 6.9, 28.91], [0.0, 1.97, 29.06], [0.0, 1.96, 25.73], [-4.93, 6.89, 25.72], [-4.93, 6.89, 22.42], [0.0, 1.96, 22.47], [0.0, 1.96, 19.21], [-4.94, 6.9, 19.03], [0.99, 8.87, 28.91], [-1.97, 7.89, 29.06], [-1.97, 7.88, 25.73], [0.99, 8.86, 25.72], [0.99, 8.87, 22.42], [-1.97, 7.88, 22.47], [-1.97, 7.88, 19.21], [1.0, 8.86, 19.04], [-0.98, 4.93, 28.91], [-3.94, 3.94, 29.06], [-3.94, 3.93, 25.73], [-0.99, 4.92, 25.72], [-0.99, 4.92, 22.42], [-3.94, 3.94, 22.4], [-3.94, 3.94, 19.02], [-0.98, 4.93, 19.04]], "largest_force_eV_per_A": 0.016}, "notes_on_the_results": {"warnings": ["LaSb has few states at its Fermi level, which its faces, strain or doping can therefore move, and it's calculated without spin–orbit coupling."]}, "run_times": ["structure search with the learned potential PET-MAD and D3 (92 atoms): 132 s on 16 vCPUs (AMD EPYC).", "r²SCAN+rVV10 relaxation of a slab in our DFT code, 5 runs (32 to 92 atoms): 28 to 218 s each on 16 vCPUs (AMD EPYC).", "r²SCAN+rVV10 single point of a slab in our DFT code, 4 runs (60 to 92 atoms): 122 to 329 s each on 60 vCPUs (AMD EPYC, Intel Xeon).", "r²SCAN+rVV10 single point of a slab in our DFT code (32 atoms): 161 s on 16 vCPUs (AMD EPYC)."]}